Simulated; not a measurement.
{"formula": "TeI", "space_group": "C2/m", "property": "refractive index and optical absorption", "method": {"name": "r²SCAN+rVV10 by independent particles, moved to HSE06's gap, without excitons, local fields, phonons or spin–orbit coupling", "program": "dft", "known_error": "In our tests on 54 crystals with direct gaps over 1.2 eV, it missed the refractive index measured below the gap by 3% on average, while Abbe numbers were about a quarter too high, and absorption near the edge was often only half the measured."}, "notes": ["Local fields would lower the index and the absorption most for light polarised perpendicular to its chains. If p, d or f levels of Te and I form a band edge, spin–orbit coupling mixes them, which can brighten a weak or forbidden transition, though not one that parity forbids, and can shrink the spread between polarisations.", "The onsets share the error of HSE06's gap. In our tests on 150 semiconductors to which it gave 1 to 4 eV, HSE06 missed the measured gap by 0.3 eV on average, and was up to about 1 eV too narrow in ionic ones.", "Coordinates of k are in the reciprocal axes of the conventional cell.", "The remaining notes are on the crystal's structure and ground state.", "With spin–orbit coupling a gap in r²SCAN+rVV10 is usually too narrow, so it needn't be nearer the real one than the gap without."], "caution": "Some of these results are doubtful; see the notes after them.", "values": {"refractive_index_at_long_wavelengths": 3.43, "electronic_permittivity": 11.7, "refractive_index_at_589_nm": 4.93, "refractive_index_at_589_nm_by_polarisation": {"along c": 3.9, "perpendicular to the bc plane": 5.03, "along b": 5.71}, "birefringence_at_long_wavelengths": 0.537, "birefringence_at_589_nm": 1.811, "abbe_number": null, "onset_of_direct_absorption_at_1_per_μm_eV": 1.72, "onset_above_band_gap_eV": 0.39, "onset_of_direct_absorption_at_10_per_μm_eV": 2.02, "direct_absorption_at_589_nm_per_μm": 15, "efficiency_of_an_ideal_solar_cell_0.5_μm_thick_by_direct_absorption_percent": 20.9}, "measured": ["Measured on TeI (α, P-1): electronic permittivity 12."], "structure": {"cell": {"a": 15.622, "b": 4.199, "c": 12.144, "beta": 128.93}, "sites": [["Te", "4i", 0.0813, 0, 0.3433], ["Te", "4i", 0.302, 0, 0.6833], ["I", "4i", 0.1049, 0, 0.9403], ["I", "4i", 0.3431, 0, 0.3122]], "relaxed_in": "r²SCAN+rVV10", "starting_structure": "a measured one from the Crystallography Open Database"}, "ground_state": {"method": "r²SCAN+rVV10", "program": "dft", "energy_above_hull_meV_per_atom": 0, "magnetic_order": "none"}, "notes_on_the_results": {"notes": ["Every transition is moved up by 0.45 eV, which makes the least direct gap 1.62 eV, as in HSE06. The band gap in HSE06 is 1.33 eV, and without phonons nothing is absorbed between the two.", "The transition across r²SCAN+rVV10's least direct gap, at the zone-boundary point k = (1, 0, 0), is forbidden or nearly so: its Kane energy 2|p|²/m is under 0.01 eV. The first transition at that point whose mean Kane energy is 1 eV or more lies 0.18 eV higher.", "Some polarisation reaches 1 per μm at 1.68 eV, and at 1.78 eV all of them do, a spread of 0.10 eV. The first polarisation lies along b and the last perpendicular to the ab plane, 90° apart.", "Up to 9 eV, the mean ε₂, smoothed, has a peak of 26 at 3.2 eV.", "Light of 589 nm lies above the direct gap, so the index there is the real part of a complex one, which we haven't tested and which can change fast with the wavelength. The mean index rises by 0.3734 from 656 to 486 nm, for an Abbe number of 10.6, which doesn't count, since the crystal absorbs at or near those wavelengths.", "Sunlight (AM1.5G) offers 35.3 mA/cm² above the band gap of 1.33 eV, of which a film 500 nm thick on a mirror, with no reflection at its front, absorbs 22.3 by direct transitions. With only the radiative loss of a perfect absorber with that gap, a film's efficiency would be 20.9%.", "Spin–orbit coupling, which is left out, narrows the least direct gap by 0.31 eV, and may move the onsets by as much. A solar cell's efficiency could be far from this one.", "The remaining notes are on the crystal's structure and ground state.", "At its size, the gap in r²SCAN+rVV10 is typically 20 to 40% too narrow, by our tests, and can be under half the real one."]}, "run_times": {"this_property": ["HSE06 single point with band energies (8 atoms, 60 k-points, bands at 6 k-points): 56 s on 16 vCPUs (Intel Xeon).", "r²SCAN+rVV10 single point with independent-particle optics, 2 runs (8 atoms, 108 k-points): 44 s (1 k-point for the optics, 15 empty bands) and 10 min (53 empty bands) on 4 vCPUs (AMD EPYC).", "Together these used 59 vCPU-minutes."]}}